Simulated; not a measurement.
{"formula": "ZrCuSiP", "space_group": "P4/nmm", "property": "orbital make-up of the electronic states", "method": {"name": "r²SCAN, with Löwdin's projections of the states", "program": "our DFT code", "known_error": "In our tests on 61 crystals, our DFT code and VASP agreed within 0.05 eV on a centre and 1 point on a share nine times in ten, but another choice of orbitals often changes a share by 10 to 60% of itself, and typically moves a centre by 0.1 eV, or by 0.3 for an early metal's d and 0.7 for a metal's p."}, "notes": ["Our DFT code projects the states on free atoms' orbitals, made orthogonal by Löwdin's method, and our own script averages over energy, so counts and shares are approximate.", "A shell's centre is the mean energy of the middle 80% of its filled states, over all its element's atoms, and its marks are the means around their 10% and 90% points. Its count includes its share of the bonds, so a formally empty shell has one too.", "Energies are from the Fermi level, and states are counted down to −12 eV, or −17 for Zr 4d, Si 3p and P 3p. A shell may have gaps between its marks, so its centre is a mean and needn't be a level. Weight in a distant band can pull a mark far out, and the centre too.", "Densities of states are of both spins, and are converged to about 5%, except beside narrow peaks and in dips. Those at the Fermi level are averaged over about 0.1 eV, so beside a steep edge they take in its tail.", "The rest of the states lies in shells that aren't named, such as most elements' outer s, or in no orbital, as between the atoms. Most metals' empty p shells aren't projected on, so their neighbours' counts and shares take in part of that weight."], "values": {"filled_shells": {"Zr 4d": {"electrons_per_atom": 3.2, "centre_eV": -3.22, "lower_mark_eV": -8.2, "upper_mark_eV": -1.1}, "Cu 3d": {"electrons_per_atom": 9.7, "centre_eV": -4.04, "lower_mark_eV": -5.6, "upper_mark_eV": -2.5}, "Si 3p": {"electrons_per_atom": 2.8, "centre_eV": -3.9, "lower_mark_eV": null, "upper_mark_eV": -1.5}, "P 3p": {"electrons_per_atom": 4.0, "centre_eV": -4.49, "lower_mark_eV": -6.9, "upper_mark_eV": -1.6}}, "states_at_the_fermi_level_per_eV_per_atom": 0.14, "mean_states_per_eV_per_atom_in_ranges_from_the_fermi_level": {"−1.5 to 0 eV": 0.24, "−0.3 to 0 eV": 0.1, "0 to 0.3 eV": 0.18, "0 to 1.5 eV": 0.31}, "shares_at_the_fermi_level_percent": {"Zr 4d": 46, "Si 3p": 20, "P 3p": 16, "Cu 3d": 7, "the rest": 11}, "states_at_the_fermi_level_per_eV_per_atom_of_its_element": {"Zr 4d": 0.26, "Cu 3d": 0.037, "Si 3p": 0.11, "P 3p": 0.088}}, "structure": {"origin_choice": 2, "cell": {"a": 3.578, "c": 9.511}, "sites": [["Zr", "2c", 0.25, 0.25, 0.2714], ["Cu", "2a", 0.75, 0.25, 0], ["Si", "2b", 0.75, 0.25, 0.5], ["P", "2c", 0.25, 0.25, 0.831]], "relaxed_in": "r²SCAN", "starting_structure": "a calculated one from the Materials Project"}, "ground_state": {"method": "r²SCAN", "program": "our DFT code", "energy_above_hull_meV_per_atom": 18, "magnetic_order": "none"}, "notes_on_the_results": {"notes": ["Part of Si 3p lies far down, among the s bands, which pull its lower mark down to −9.0 eV, so that isn't given as a value.", "Within 1.5 eV of the Fermi level the density of states, per eV and atom and averaged over about 0.1 eV, is highest (0.54) at the lower end of that range. Within 1.5 eV of the Fermi level it is lowest (0.096) at −0.15 eV."]}, "run_times": {"this_property": ["Our DFT code, r²SCAN single point with density of states (8 atoms, 400 k-points, 2,268-point k-mesh for the density of states): 19 s on 4 vCPUs (AMD EPYC)."]}}